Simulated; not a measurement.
{"formula": "Tl3LaAc2Te6", "space_group": "C2/m", "property": "relaxed structure and formation energy", "method": {"name": "r²SCAN+rVV10", "program": "our DFT code", "known_error": "On compounds with a large volume per atom in our tests, it missed measured formation enthalpies by 0.06 eV per atom and volumes by 1.7% on average."}, "notes": ["A learned potential took the relaxation's first steps, and DFT finished it. No distortion of lower symmetry was looked for, except any that an order of spins or orbitals brings, so the crystal may be unstable against one.", "The values with spin–orbit coupling rest on a further run, with no atom moved. All the others leave it out. In our tests on six compounds, our DFT code and VASP differed by 0.01 eV per atom on average in the coupling's effect on the formation energy.", "The hull is built from a list of measured and predicted phases of these elements, in the same method. Most of those were relaxed by a learned potential and then loosely by DFT, which in a few left the potential's cell as it was.", "Without spin–orbit coupling, which lowers free atoms of Tl, Pb, Bi and Po, the cohesive energy is too high.", "A label such as Tl1 counts that element's sites, in the structure's order.", "Our list of phases has no other structure of this formula, so none was compared.", "Actinium has no stable isotope, so this crystal is radioactive.", "The gap in r²SCAN+rVV10 is typically 20 to 30% too narrow, by our tests."], "structure": {"cell": {"a": 8.199, "b": 14.196, "c": 8.479, "beta": 108.79}, "sites": [["Tl", "2a", 0, 0, 0], ["Tl", "4g", 0, 0.3316, 0], ["La", "2d", 0, 0.5, 0.5], ["Ac", "4h", 0, 0.1664, 0.5], ["Te", "4i", 0.2515, 0, 0.7316], ["Te", "8j", 0.2393, 0.3371, 0.7296]], "relaxed_in": "r²SCAN+rVV10", "before_relaxation": {"source": "a calculated one from the Alexandria database", "space_group": "C2/m", "cell": {"a": 8.256, "b": 14.298, "c": 8.6, "beta": 108.66}, "sites": [["Tl", "2a", 0, 0, 0], ["Tl", "4g", 0, 0.3318, 0], ["La", "2d", 0, 0.5, 0.5], ["Ac", "4h", 0, 0.1664, 0.5], ["Te", "4i", 0.2501, 0, 0.7272], ["Te", "8j", 0.238, 0.337, 0.7255]]}}, "values": {"formation_energy_eV_per_atom": -1.324, "energy_above_hull_meV_per_atom": 19, "cohesive_energy_eV_per_atom": 4.16, "band_gap_eV": 1.38, "gap_is_direct": false, "least_direct_gap_eV": 2.0, "density_g_per_cm3": 7.01, "volume_Å3_per_atom": 38.93, "magnetic_order": "none", "formation_energy_with_spin_orbit_eV_per_atom": -1.285, "band_gap_with_spin_orbit_eV": 1.3, "least_direct_gap_with_spin_orbit_eV": 1.83, "dimensions_of_bonding": 3, "is_polar": false, "nearest_neighbours_Å": {"La–Te": 3.24, "Ac–Te": 3.32, "Tl–Te": 3.47}, "neighbours": {"Tl1": "6 Te (4 at 3.47 and 2 at 3.53 Å) [TlTe₆ octahedron, angles 84 to 96°]", "Tl2": "6 Te (4 at 3.47 and 2 at 3.52 Å) [TlTe₆ octahedron, angles 84 to 95°]", "La": "6 Te (4 at 3.24 and 2 at 3.25 Å) [LaTe₆ octahedron]", "Ac": "6 Te (4 at 3.32 and 2 at 3.33 Å) [AcTe₆ octahedron]", "Te1": "1 La at 3.25 Å, 2 Ac at 3.33 Å and 3 Tl (2 at 3.47 and 1 at 3.53 Å)", "Te2": "1 La at 3.24 Å, 2 Ac at 3.32 Å and 3 Tl (2 at 3.47 and 1 at 3.52 Å)"}, "lowest_mixture_of_other_formulas": [{"formula": "TlAc5Te8", "space_group": "I-4", "share_of_atoms": 0.467, "formation_energy_eV_per_atom": -1.781, "structure_is_by_analogy": true}, {"formula": "Tl9LaTe6", "space_group": "I4/m", "share_of_atoms": 0.267, "formation_energy_eV_per_atom": -0.597, "structure_is_from": "the Materials Project"}, {"formula": "TlLaTe2", "space_group": "R-3m", "share_of_atoms": 0.267, "formation_energy_eV_per_atom": -1.321, "structure_is_by_analogy": true}], "energy_above_that_mixture_meV_per_atom": 19}, "notes_on_the_results": {"notes": ["Through its 6 Te, each Tl shares edges with 6 Tl, 2 La and 4 Ac, and corners with 2 La and 4 Ac. Through its 6 Te, La shares edges with 6 Tl and 6 Ac, and corners with 6 Tl. Through its 6 Te, Ac shares edges with 6 Tl, 3 La and 3 Ac, and corners with 6 Tl.", "The formation energy is relative to hcp Tl, double hcp La, fcc Ac and trigonal Te.", "No moments survive from a start with parallel spins.", "The band gap is indirect, from the zone-boundary point k = (0, 0, 0.5) to the zone-boundary point k = (0.5, 0.5, −0.5). The least direct gap lies at the zone-boundary point k = (0, 0, 0.5). Here k is in the reciprocal axes of the conventional cell."]}, "run_times": {"relaxation_and_ground_state": ["The learned potential PET-MAD, first guess at the structure, which DFT may not use (12 atoms): 13 s on 4 vCPUs (AMD EPYC).", "Our DFT code, r²SCAN+rVV10 single point, 2 runs (12 atoms): 60 s (16 k-points) and 2.3 min (3×3×3 k-mesh, spin-polarised) on 4 vCPUs (Intel Xeon).", "Our DFT code, r²SCAN+rVV10 relaxation, 2 runs (12 atoms): 28 s (100 k-points, 2 steps) and 1.8 min (3×3×3 k-mesh, 9 steps) on 16 vCPUs.", "Our DFT code, r²SCAN+rVV10 single point with band energies, 3 runs (12 atoms, 3×3×3 k-mesh): from 27 s (bands at 67 k-points) to 45 s (bands at 75 k-points) on 16 vCPUs (Intel Xeon), summing to 1.7 min.", "Our DFT code, r²SCAN+rVV10+SOC single point with band energies (12 atoms, 16 k-points, bands at 11 k-points): 70 s on 16 vCPUs (AMD EPYC).", "Together these used 96 vCPU-minutes."]}}